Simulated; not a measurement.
{"series": "Core levels of the products of the adsorption of Hthd on amorphous SiO₂", "what_changes": "how the surface is ended", "about": "These values are gathered from the members' own records, and the series may have further members that aren't given here. A pair of members is compared in the methods that have both. The methods disagree on it if two put it in opposite orders, each by more than any stated margin, and it's otherwise too close to tell if one is within that margin. Signs are counted likewise. A percentage is null where the mean size is within the margin. Agreement between methods doesn't show that they're right.", "quantities": [{"quantity": "O 1s binding energy from the clean face's vacuum level, in eV", "methods_and_checks": ["Plane-wave PAW DFT in VASP 6.6.1, as the difference of total energies with and without a core hole, corrected on a surface for the hole's periodic images. Each functional takes the same structure, which r²SCAN+rVV10 in our DFT code relaxed, mostly from a learned potential's proposal. Each element's binding energies are tied to one measured line, so the functionals' agreement on their size shows little, and it's their changes between members that test them. The runs have a frozen core, and on our test molecules r²SCAN's 2p shifts of Al, Si, P and S were on average 6 to 7% larger than all-electron PySCF's, by up to 0.6 eV, and some metals' were off by as large a share or more. A small shift whose initial- and final-state parts nearly cancel can be off by a larger one. A member with unlike atoms of an element gives the sort that its note names. Unless the quantity names an element, that atom can be of another element from one member to the next, as the one that binds comes first. Outside metals each face has its own zero, its vacuum level, so a change of binding energy between faces includes that of their potentials, and spectra wouldn't show it as it stands. Members can differ in their site and coverage, and their own records have the known errors."], "members": [{"member": "amorphous SiO₂ with 4.1 Si–CH₃ per nm²", "note": "1s of O in C11H20O2, bonded to C, and to Si of the surface; its sort is unchecked against measurements", "r²SCAN": 537.12, "HSE06": 537.09, "PBEsol": 537.21}, {"member": "amorphous SiO₂ with 2.1 OSiMe₃ and 2.1 OH per nm²", "note": "1s of O in C11H20O2, bonded to C, and to Si of the surface; its sort is unchecked against measurements", "r²SCAN": 536.52, "HSE06": 536.49, "PBEsol": 536.6}], "agreement": {"margin": 0.1, "all methods": {"on_each_member's_sign": {"agree": 2, "disagree": 0}, "on_each_pair's_order": {"agree": 1, "disagree": 0}}, "HSE06 against r²SCAN": {"on_each_member's_sign": {"agree": 2, "disagree": 0}, "on_each_pair's_order": {"agree": 1, "disagree": 0}, "mean_difference": -0.03, "mean_absolute_difference_as_percent_of_the_mean_size": 0.0, "mean_absolute_difference_in_changes_between_members_as_percent_of_their_mean_size": 0.0}, "PBEsol against r²SCAN": {"on_each_member's_sign": {"agree": 2, "disagree": 0}, "on_each_pair's_order": {"agree": 1, "disagree": 0}, "mean_difference": 0.085, "mean_absolute_difference_as_percent_of_the_mean_size": 0.0, "mean_absolute_difference_in_changes_between_members_as_percent_of_their_mean_size": 1.7}}}, {"quantity": "shift from free Hthd's O bonded to C, in eV", "methods_and_checks": ["Plane-wave PAW DFT in VASP 6.6.1, as the difference of total energies with and without a core hole, corrected on a surface for the hole's periodic images. Each functional takes the same structure, which r²SCAN+rVV10 in our DFT code relaxed, mostly from a learned potential's proposal. Each element's binding energies are tied to one measured line, so the functionals' agreement on their size shows little, and it's their changes between members that test them. The runs have a frozen core, and on our test molecules r²SCAN's 2p shifts of Al, Si, P and S were on average 6 to 7% larger than all-electron PySCF's, by up to 0.6 eV, and some metals' were off by as large a share or more. A small shift whose initial- and final-state parts nearly cancel can be off by a larger one. A member with unlike atoms of an element gives the sort that its note names. Unless the quantity names an element, that atom can be of another element from one member to the next, as the one that binds comes first. Outside metals each face has its own zero, its vacuum level, so a change of binding energy between faces includes that of their potentials, and spectra wouldn't show it as it stands. Members can differ in their site and coverage, and their own records have the known errors."], "members": [{"member": "amorphous SiO₂ with 4.1 Si–CH₃ per nm²", "note": "1s of O in C11H20O2, bonded to C, and to Si of the surface; counted from free Hthd's O bonded to C; its sort is unchecked against measurements", "HSE06": 0.16, "PBEsol": 0.13}, {"member": "amorphous SiO₂ with 2.1 OSiMe₃ and 2.1 OH per nm²", "note": "1s of O in C11H20O2, bonded to C, and to Si of the surface; counted from free Hthd's O bonded to C; its sort is unchecked against measurements", "HSE06": -0.44, "PBEsol": -0.48}]}, {"quantity": "C 1s binding energy from the clean face's vacuum level, in eV", "methods_and_checks": ["Plane-wave PAW DFT in VASP 6.6.1, as the difference of total energies with and without a core hole, corrected on a surface for the hole's periodic images. Each functional takes the same structure, which r²SCAN+rVV10 in our DFT code relaxed, mostly from a learned potential's proposal. Each element's binding energies are tied to one measured line, so the functionals' agreement on their size shows little, and it's their changes between members that test them. The runs have a frozen core, and on our test molecules r²SCAN's 2p shifts of Al, Si, P and S were on average 6 to 7% larger than all-electron PySCF's, by up to 0.6 eV, and some metals' were off by as large a share or more. A small shift whose initial- and final-state parts nearly cancel can be off by a larger one. A member with unlike atoms of an element gives the sort that its note names. Unless the quantity names an element, that atom can be of another element from one member to the next, as the one that binds comes first. Outside metals each face has its own zero, its vacuum level, so a change of binding energy between faces includes that of their potentials, and spectra wouldn't show it as it stands. Members can differ in their site and coverage, and their own records have the known errors."], "members": [{"member": "amorphous SiO₂ with 4.1 Si–CH₃ per nm²", "note": "1s of C in C11H20O2, bonded to O and 2 C, and to C of the surface; its sort is unchecked against measurements", "r²SCAN": 291.56, "HSE06": 291.68, "PBEsol": 291.6}, {"member": "amorphous SiO₂ with 2.1 OSiMe₃ and 2.1 OH per nm²", "note": "1s of C in C11H20O2, bonded to O and 2 C, and to C of the surface; its sort is unchecked against measurements", "r²SCAN": 291.1, "HSE06": 291.21, "PBEsol": 291.13}], "agreement": {"margin": 0.1, "all methods": {"on_each_member's_sign": {"agree": 2, "disagree": 0}, "on_each_pair's_order": {"agree": 1, "disagree": 0}}, "HSE06 against r²SCAN": {"on_each_member's_sign": {"agree": 2, "disagree": 0}, "on_each_pair's_order": {"agree": 1, "disagree": 0}, "mean_difference": 0.115, "mean_absolute_difference_as_percent_of_the_mean_size": 0.0, "mean_absolute_difference_in_changes_between_members_as_percent_of_their_mean_size": 2.2}, "PBEsol against r²SCAN": {"on_each_member's_sign": {"agree": 2, "disagree": 0}, "on_each_pair's_order": {"agree": 1, "disagree": 0}, "mean_difference": 0.035, "mean_absolute_difference_as_percent_of_the_mean_size": 0.0, "mean_absolute_difference_in_changes_between_members_as_percent_of_their_mean_size": 2.2}}}, {"quantity": "shift from free Hthd's C bonded to O and 2 C, in eV", "methods_and_checks": ["Plane-wave PAW DFT in VASP 6.6.1, as the difference of total energies with and without a core hole, corrected on a surface for the hole's periodic images. Each functional takes the same structure, which r²SCAN+rVV10 in our DFT code relaxed, mostly from a learned potential's proposal. Each element's binding energies are tied to one measured line, so the functionals' agreement on their size shows little, and it's their changes between members that test them. The runs have a frozen core, and on our test molecules r²SCAN's 2p shifts of Al, Si, P and S were on average 6 to 7% larger than all-electron PySCF's, by up to 0.6 eV, and some metals' were off by as large a share or more. A small shift whose initial- and final-state parts nearly cancel can be off by a larger one. A member with unlike atoms of an element gives the sort that its note names. Unless the quantity names an element, that atom can be of another element from one member to the next, as the one that binds comes first. Outside metals each face has its own zero, its vacuum level, so a change of binding energy between faces includes that of their potentials, and spectra wouldn't show it as it stands. Members can differ in their site and coverage, and their own records have the known errors."], "members": [{"member": "amorphous SiO₂ with 4.1 Si–CH₃ per nm²", "note": "1s of C in C11H20O2, bonded to O and 2 C, and to C of the surface; counted from free Hthd's C bonded to O and 2 C (the one at 292.31 eV in r²SCAN, 1.25, 1.43 and 1.53 Å from its heavy neighbours); its sort is unchecked against measurements", "r²SCAN": -0.75, "HSE06": -0.86, "PBEsol": -0.71}, {"member": "amorphous SiO₂ with 2.1 OSiMe₃ and 2.1 OH per nm²", "note": "1s of C in C11H20O2, bonded to O and 2 C, and to C of the surface; counted from free Hthd's C bonded to O and 2 C (the one at 292.31 eV in r²SCAN, 1.25, 1.43 and 1.53 Å from its heavy neighbours); its sort is unchecked against measurements", "r²SCAN": -1.21, "HSE06": -1.33, "PBEsol": -1.17}], "agreement": {"margin": 0.1, "all methods": {"on_each_member's_sign": {"agree": 2, "disagree": 0}, "on_each_pair's_order": {"agree": 1, "disagree": 0}}, "HSE06 against r²SCAN": {"on_each_member's_sign": {"agree": 2, "disagree": 0}, "on_each_pair's_order": {"agree": 1, "disagree": 0}, "mean_difference": -0.115, "mean_absolute_difference_as_percent_of_the_mean_size": 11.7, "mean_absolute_difference_in_changes_between_members_as_percent_of_their_mean_size": 2.2}, "PBEsol against r²SCAN": {"on_each_member's_sign": {"agree": 2, "disagree": 0}, "on_each_pair's_order": {"agree": 1, "disagree": 0}, "mean_difference": 0.04, "mean_absolute_difference_as_percent_of_the_mean_size": 4.1, "mean_absolute_difference_in_changes_between_members_as_percent_of_their_mean_size": 0.0}}}, {"quantity": "shift from free Hthd's O bonded to H and C, in eV", "methods_and_checks": ["Plane-wave PAW DFT in VASP 6.6.1, as the difference of total energies with and without a core hole, corrected on a surface for the hole's periodic images. Each functional takes the same structure, which r²SCAN+rVV10 in our DFT code relaxed, mostly from a learned potential's proposal. Each element's binding energies are tied to one measured line, so the functionals' agreement on their size shows little, and it's their changes between members that test them. The runs have a frozen core, and on our test molecules r²SCAN's 2p shifts of Al, Si, P and S were on average 6 to 7% larger than all-electron PySCF's, by up to 0.6 eV, and some metals' were off by as large a share or more. A small shift whose initial- and final-state parts nearly cancel can be off by a larger one. A member with unlike atoms of an element gives the sort that its note names. Unless the quantity names an element, that atom can be of another element from one member to the next, as the one that binds comes first. Outside metals each face has its own zero, its vacuum level, so a change of binding energy between faces includes that of their potentials, and spectra wouldn't show it as it stands. Members can differ in their site and coverage, and their own records have the known errors."], "members": [{"member": "amorphous SiO₂ with 4.1 Si–CH₃ per nm²", "note": "1s of O in C11H20O2, bonded to H and C; counted from free Hthd's O bonded to H and C; its sort is unchecked against measurements", "r²SCAN": -0.99, "HSE06": -1.0, "PBEsol": -1.04}, {"member": "amorphous SiO₂ with 2.1 OSiMe₃ and 2.1 OH per nm²", "note": "1s of O in C11H20O2, bonded to H and C; counted from free Hthd's O bonded to H and C; its sort is unchecked against measurements", "r²SCAN": -0.9, "HSE06": -0.9, "PBEsol": -0.96}], "agreement": {"margin": 0.1, "all methods": {"on_each_member's_sign": {"agree": 2, "disagree": 0}, "on_each_pair's_order": {"agree": 0, "disagree": 0, "too_close_to_tell": 1}}, "HSE06 against r²SCAN": {"on_each_member's_sign": {"agree": 2, "disagree": 0}, "on_each_pair's_order": {"agree": 0, "disagree": 0, "too_close_to_tell": 1}, "mean_difference": -0.005, "mean_absolute_difference_as_percent_of_the_mean_size": 0.5, "mean_absolute_difference_in_changes_between_members_as_percent_of_their_mean_size": null}, "PBEsol against r²SCAN": {"on_each_member's_sign": {"agree": 2, "disagree": 0}, "on_each_pair's_order": {"agree": 0, "disagree": 0, "too_close_to_tell": 1}, "mean_difference": -0.055, "mean_absolute_difference_as_percent_of_the_mean_size": 5.8, "mean_absolute_difference_in_changes_between_members_as_percent_of_their_mean_size": null}}}, {"quantity": "shift from free Hthd's C bonded to 3 H and C, in eV", "methods_and_checks": ["Plane-wave PAW DFT in VASP 6.6.1, as the difference of total energies with and without a core hole, corrected on a surface for the hole's periodic images. Each functional takes the same structure, which r²SCAN+rVV10 in our DFT code relaxed, mostly from a learned potential's proposal. Each element's binding energies are tied to one measured line, so the functionals' agreement on their size shows little, and it's their changes between members that test them. The runs have a frozen core, and on our test molecules r²SCAN's 2p shifts of Al, Si, P and S were on average 6 to 7% larger than all-electron PySCF's, by up to 0.6 eV, and some metals' were off by as large a share or more. A small shift whose initial- and final-state parts nearly cancel can be off by a larger one. A member with unlike atoms of an element gives the sort that its note names. Unless the quantity names an element, that atom can be of another element from one member to the next, as the one that binds comes first. Outside metals each face has its own zero, its vacuum level, so a change of binding energy between faces includes that of their potentials, and spectra wouldn't show it as it stands. Members can differ in their site and coverage, and their own records have the known errors."], "members": [{"member": "amorphous SiO₂ with 4.1 Si–CH₃ per nm²", "note": "1s of C in C11H20O2, bonded to 3 H and C; counted from free Hthd's C bonded to 3 H and C (the mean of 6 such atoms, at 290.37 eV in r²SCAN, which lie from 290.15 to 290.46); its sort is unchecked against measurements", "r²SCAN": -1.08, "HSE06": -1.1, "PBEsol": -1.12}, {"member": "amorphous SiO₂ with 2.1 OSiMe₃ and 2.1 OH per nm²", "note": "1s of C in C11H20O2, bonded to 3 H and C; counted from free Hthd's C bonded to 3 H and C (the mean of 6 such atoms, at 290.37 eV in r²SCAN, which lie from 290.15 to 290.46); its sort is unchecked against measurements", "r²SCAN": -0.99, "HSE06": -0.99, "PBEsol": -1.02}], "agreement": {"margin": 0.1, "all methods": {"on_each_member's_sign": {"agree": 2, "disagree": 0}, "on_each_pair's_order": {"agree": 0, "disagree": 0, "too_close_to_tell": 1}}, "HSE06 against r²SCAN": {"on_each_member's_sign": {"agree": 2, "disagree": 0}, "on_each_pair's_order": {"agree": 0, "disagree": 0, "too_close_to_tell": 1}, "mean_difference": -0.01, "mean_absolute_difference_as_percent_of_the_mean_size": 1.0, "mean_absolute_difference_in_changes_between_members_as_percent_of_their_mean_size": null}, "PBEsol against r²SCAN": {"on_each_member's_sign": {"agree": 2, "disagree": 0}, "on_each_pair's_order": {"agree": 0, "disagree": 0, "too_close_to_tell": 1}, "mean_difference": -0.035, "mean_absolute_difference_as_percent_of_the_mean_size": 3.4, "mean_absolute_difference_in_changes_between_members_as_percent_of_their_mean_size": null}}}, {"quantity": "shift from free Hthd's C bonded to 4 C, in eV", "methods_and_checks": ["Plane-wave PAW DFT in VASP 6.6.1, as the difference of total energies with and without a core hole, corrected on a surface for the hole's periodic images. Each functional takes the same structure, which r²SCAN+rVV10 in our DFT code relaxed, mostly from a learned potential's proposal. Each element's binding energies are tied to one measured line, so the functionals' agreement on their size shows little, and it's their changes between members that test them. The runs have a frozen core, and on our test molecules r²SCAN's 2p shifts of Al, Si, P and S were on average 6 to 7% larger than all-electron PySCF's, by up to 0.6 eV, and some metals' were off by as large a share or more. A small shift whose initial- and final-state parts nearly cancel can be off by a larger one. A member with unlike atoms of an element gives the sort that its note names. Unless the quantity names an element, that atom can be of another element from one member to the next, as the one that binds comes first. Outside metals each face has its own zero, its vacuum level, so a change of binding energy between faces includes that of their potentials, and spectra wouldn't show it as it stands. Members can differ in their site and coverage, and their own records have the known errors."], "members": [{"member": "amorphous SiO₂ with 4.1 Si–CH₃ per nm²", "note": "1s of C in C11H20O2, bonded to 4 C; counted from free Hthd's C bonded to 4 C (the one at 290.98 eV in r²SCAN, 1.51, 1.53, 1.54 and 1.54 Å from its heavy neighbours); its sort is unchecked against measurements. Of its like atoms that share a line, only the one with the hole gives the shift. They differ in the gas, so a step to another member can include a change of atom.", "r²SCAN": -1.24, "HSE06": -1.27, "PBEsol": -1.27}, {"member": "amorphous SiO₂ with 2.1 OSiMe₃ and 2.1 OH per nm²", "note": "1s of C in C11H20O2, bonded to 4 C; counted from free Hthd's C bonded to 4 C (the one at 290.72 eV in r²SCAN, 1.53, 1.53, 1.54 and 1.54 Å from its heavy neighbours); its sort is unchecked against measurements. Of its like atoms that share a line, only the one with the hole gives the shift. They differ in the gas, so a step to another member can include a change of atom.", "r²SCAN": -1.19, "HSE06": -1.21, "PBEsol": -1.21}], "agreement": {"margin": 0.1, "all methods": {"on_each_member's_sign": {"agree": 2, "disagree": 0}, "on_each_pair's_order": {"agree": 0, "disagree": 0, "too_close_to_tell": 1}}, "HSE06 against r²SCAN": {"on_each_member's_sign": {"agree": 2, "disagree": 0}, "on_each_pair's_order": {"agree": 0, "disagree": 0, "too_close_to_tell": 1}, "mean_difference": -0.025, "mean_absolute_difference_as_percent_of_the_mean_size": 2.1, "mean_absolute_difference_in_changes_between_members_as_percent_of_their_mean_size": null}, "PBEsol against r²SCAN": {"on_each_member's_sign": {"agree": 2, "disagree": 0}, "on_each_pair's_order": {"agree": 0, "disagree": 0, "too_close_to_tell": 1}, "mean_difference": -0.025, "mean_absolute_difference_as_percent_of_the_mean_size": 2.1, "mean_absolute_difference_in_changes_between_members_as_percent_of_their_mean_size": null}}}, {"quantity": "shift from free Hthd's C bonded to H and 2 C, in eV", "methods_and_checks": ["Plane-wave PAW DFT in VASP 6.6.1, as the difference of total energies with and without a core hole, corrected on a surface for the hole's periodic images. Each functional takes the same structure, which r²SCAN+rVV10 in our DFT code relaxed, mostly from a learned potential's proposal. Each element's binding energies are tied to one measured line, so the functionals' agreement on their size shows little, and it's their changes between members that test them. The runs have a frozen core, and on our test molecules r²SCAN's 2p shifts of Al, Si, P and S were on average 6 to 7% larger than all-electron PySCF's, by up to 0.6 eV, and some metals' were off by as large a share or more. A small shift whose initial- and final-state parts nearly cancel can be off by a larger one. A member with unlike atoms of an element gives the sort that its note names. Unless the quantity names an element, that atom can be of another element from one member to the next, as the one that binds comes first. Outside metals each face has its own zero, its vacuum level, so a change of binding energy between faces includes that of their potentials, and spectra wouldn't show it as it stands. Members can differ in their site and coverage, and their own records have the known errors."], "members": [{"member": "amorphous SiO₂ with 4.1 Si–CH₃ per nm²", "note": "1s of C in C11H20O2, bonded to H and 2 C; counted from free Hthd's C bonded to H and 2 C; its sort is unchecked against measurements", "r²SCAN": -1.26, "HSE06": -1.23, "PBEsol": -1.29}, {"member": "amorphous SiO₂ with 2.1 OSiMe₃ and 2.1 OH per nm²", "note": "1s of C in C11H20O2, bonded to H and 2 C; counted from free Hthd's C bonded to H and 2 C; its sort is unchecked against measurements", "r²SCAN": -1.32, "HSE06": -1.28, "PBEsol": -1.35}], "agreement": {"margin": 0.1, "all methods": {"on_each_member's_sign": {"agree": 2, "disagree": 0}, "on_each_pair's_order": {"agree": 0, "disagree": 0, "too_close_to_tell": 1}}, "HSE06 against r²SCAN": {"on_each_member's_sign": {"agree": 2, "disagree": 0}, "on_each_pair's_order": {"agree": 0, "disagree": 0, "too_close_to_tell": 1}, "mean_difference": 0.035, "mean_absolute_difference_as_percent_of_the_mean_size": 2.7, "mean_absolute_difference_in_changes_between_members_as_percent_of_their_mean_size": null}, "PBEsol against r²SCAN": {"on_each_member's_sign": {"agree": 2, "disagree": 0}, "on_each_pair's_order": {"agree": 0, "disagree": 0, "too_close_to_tell": 1}, "mean_difference": -0.03, "mean_absolute_difference_as_percent_of_the_mean_size": 2.3, "mean_absolute_difference_in_changes_between_members_as_percent_of_their_mean_size": null}}}, {"quantity": "shift from the substrate's own line, of a surface atom that the species has changed, in eV", "methods_and_checks": ["Plane-wave PAW DFT in VASP 6.6.1, as the difference of total energies with and without a core hole, corrected on a surface for the hole's periodic images. Each functional takes the same structure, which r²SCAN+rVV10 in our DFT code relaxed, mostly from a learned potential's proposal. Each element's binding energies are tied to one measured line, so the functionals' agreement on their size shows little, and it's their changes between members that test them. The runs have a frozen core, and on our test molecules r²SCAN's 2p shifts of Al, Si, P and S were on average 6 to 7% larger than all-electron PySCF's, by up to 0.6 eV, and some metals' were off by as large a share or more. A small shift whose initial- and final-state parts nearly cancel can be off by a larger one. A member with unlike atoms of an element gives the sort that its note names. Unless the quantity names an element, that atom can be of another element from one member to the next, as the one that binds comes first. Outside metals each face has its own zero, its vacuum level, so a change of binding energy between faces includes that of their potentials, and spectra wouldn't show it as it stands. Members can differ in their site and coverage, and their own records have the known errors."], "members": [{"member": "amorphous SiO₂ with 4.1 Si–CH₃ per nm²", "note": "2p3/2 of surface Si bonded to 3 O, and to O of the species; its sort is unchecked against measurements", "r²SCAN": -0.12, "HSE06": -0.1, "PBEsol": -0.1}, {"member": "amorphous SiO₂ with 2.1 OSiMe₃ and 2.1 OH per nm²", "note": "2p3/2 of surface Si bonded to O and 2 C, and to O of the species; its sort is unchecked against measurements", "r²SCAN": -2.15, "HSE06": -2.17, "PBEsol": -2.02}], "agreement": {"margin": 0.1, "all methods": {"on_each_member's_sign": {"agree": 1, "disagree": 0, "too_close_to_tell": 1}, "on_each_pair's_order": {"agree": 1, "disagree": 0}}, "HSE06 against r²SCAN": {"on_each_member's_sign": {"agree": 1, "disagree": 0, "too_close_to_tell": 1}, "on_each_pair's_order": {"agree": 1, "disagree": 0}, "mean_difference": 0.0, "mean_absolute_difference_as_percent_of_the_mean_size": 1.8, "mean_absolute_difference_in_changes_between_members_as_percent_of_their_mean_size": 2.0}, "PBEsol against r²SCAN": {"on_each_member's_sign": {"agree": 1, "disagree": 0, "too_close_to_tell": 1}, "on_each_pair's_order": {"agree": 1, "disagree": 0}, "mean_difference": 0.075, "mean_absolute_difference_as_percent_of_the_mean_size": 6.6, "mean_absolute_difference_in_changes_between_members_as_percent_of_their_mean_size": 5.4}}}]}